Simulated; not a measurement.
{"formula": "Ac2HgO2", "space_group": "I4/mmm", "property": "electric field gradients and quadrupole couplings", "method": {"name": "r²SCAN+rVV10", "program": "dft", "known_error": "These runs use's own PAW data, which differ from the ground state's."}, "notes": ["The gradients are for atoms at rest. Vzz is the tensor's principal value of largest size. A coupling is the size of eQVzz/h, for the isotope's tabulated quadrupole moment Q (Stone, IAEA, INDC(NDS)-0833, 2021).", "Spin–orbit coupling is left out, which can move the gradients at and beside Hg. In our tests it moved some heavy elements' by next to nothing, and Bi's in Bi₂Se₃ by over half.", "We haven't compared a gradient at Hg and Ac with measurement, so the known error doesn't cover it."], "caution": "Some of these results are doubtful; see the notes after them.", "values": {"sites": {"Hg": {"Vzz_1e21_V_per_m2": 47.0, "asymmetry": 0.0, "Vzz_axis": "along c", "isotope": "201Hg", "quadrupole_coupling_size_MHz": 440, "highest_NQR_line_MHz": 220}, "Ac": {"Vzz_1e21_V_per_m2": 8.67, "asymmetry": 0.0}, "O": {"Vzz_1e21_V_per_m2": 0.6, "asymmetry": 0.0, "isotope": "17O", "quadrupole_coupling_size_MHz": 0.371, "highest_NQR_line_MHz": 0.111}}}, "structure": {"cell": {"a": 4.268, "c": 13.41}, "sites": [["Hg", "2a", 0, 0, 0], ["Ac", "4e", 0, 0, 0.3433], ["O", "4d", 0, 0.5, 0.25]], "relaxed_in": "r²SCAN+rVV10", "starting_structure": "a calculated one from the Alexandria database"}, "ground_state": {"method": "r²SCAN+rVV10", "program": "dft", "energy_above_hull_meV_per_atom": 0, "magnetic_order": "none"}, "notes_on_the_results": {"notes": ["At Ac and O, a coarser mesh of k-points may change the gradient by up to a quarter, or by 0.04 × 10²¹ V/m² where it is small.", "The remaining notes are on the crystal's structure and ground state.", "Spin–orbit coupling takes the ground state's density of states at the Fermi level from 0.47 to 0.35 per eV per atom."]}, "run_times": {"this_property": ["r²SCAN+rVV10 single point with electric field gradients (5 atoms, 3,200 k-points): 49 s on 4 vCPUs (Intel Xeon).", "r²SCAN+rVV10 single point with electric field gradients on a coarser k-mesh as a check (5 atoms, 1,728 k-points): 13 s on 4 vCPUs (Intel Xeon).", "Together these used 4.1 vCPU-minutes."]}}